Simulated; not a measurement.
{"material": "amorphous SiO₂/largely crystalline HfO₂ with an oxide layer of 75% In and 25% Lu", "family": "dipole layers between amorphous silica and largely crystalline hafnia", "design": {"dopant": "In", "codopant": "Lu", "share": 25}, "added_cations_1e14_per_cm2": {"In": 5.44, "Lu": 1.81}, "method": "Learned potentials made this structure. NEP89 quenched the two films, and PET-MAD relaxed them, and then, with every mass set to 25 u, melted the middle of the stack at 5000 K, held it at 3200 K for 4.5 ps, cooled it to 1400 K in 9 ps and then to 100 K, and relaxed it. r²SCAN at 500 eV (PAW, Γ point, dipole correction) then relaxed it for up to 12 steps, towards 0.12 eV/Å. Atoms tagged 0 stayed where the potentials put them, and those tagged 2 moved as one body. The undoped stacks' and crystalline oxides' values were calculated beforehand in the DFT code, with the same PAW files. A threshold shift is the vacuum step of a blank, which is the same stack with a layer of HfO₂, less this stack's.", "check_against_measurements": "This method missed its check: for six elements, differences between mean shifts were 0.32 V off, where 0.25 was allowed and predicting no change gives 0.44. That supports a large change's direction, and not its size. The other quantities are unchecked. No measured shift was compared for In. No measured shift was compared for Lu.", "limits": "There is no silicon channel, gate metal or fixed charge, and the layer was put at the interface by hand. The potentials have no explicit long-range electrostatics. PET-MAD's energies favour large dipoles more than r²SCAN's do, so it probably exaggerates differences between layers. The slab's free faces can set its gap. The melt's height is fixed by an assumed volume for each oxide, which the added thickness mostly repeats.", "note": "This is one small glass. Its step scatters from glass to glass by 0.6 to 1.2 V, depending on the layer, so only the mean of many is a prediction. A state's shares are as the DFT code divides it among the atoms, and another division would give other shares.", "zero_of_the_shifts": "The blank only adds HfO₂ to HfO₂, which should shift nothing, yet its vacuum step lies 0.26 ± 0.05 V from that of the stack with no layer, for an unknown cause. So the zero of these shifts is unsure by about that much, and those from the blank were mostly more negative than the measured ones. This layer's mean shift is negative from the blank and positive from the stack with no layer, so the calculation doesn't show which way it moves a threshold.", "threshold_shift_of_all_cells_V": {"mean": -0.205, "standard_error": 0.072, "cells": 127, "mean_from_the_stack_with_no_layer": 0.057}, "r2SCAN": {"vacuum_step_hafnia_less_silica_eV": -0.984, "slab_gap_eV": 2.923, "highest_filled_state_shares": {"O": 0.94, "Si": 0.0, "Hf": 0.04, "In": 0.01, "Lu": 0.01}, "lowest_empty_state_shares": {"O": 0.51, "Si": 0.08, "Hf": 0.01, "In": 0.4, "Lu": 0.0}, "threshold_shift_V": 0.216, "largest_force_left_eV_per_angstrom": 0.116, "dopants": {"In": {"effective_coordination_number": 4.39, "oxygen_bond_angstrom": 2.109, "share_of_its_oxygens_on_Si": 0.58, "share_of_its_oxygens_on_Hf": 0.62}, "Lu": {"effective_coordination_number": 5.07, "oxygen_bond_angstrom": 2.19, "share_of_its_oxygens_on_Si": 0.45, "share_of_its_oxygens_on_Hf": 0.73}}, "Si_O_Si_bridges": 38, "oxygens_on_one_Si": 20, "O_O_bonds": 0}, "structure_from_the_learned_potentials": {"cell_angstrom": [10.5, 10.5, 29.0], "elements": "O Si Si O O Si Si O O Si O O O O O O Si Si O O O O O Si O O O O O Si O O Si Si Si O O O O O Si O Si O O Si O Si O O O O O O Si Si Si O Si O Si O O O O O Si Si Si O O O O O Hf O O O O O Hf O Hf O Hf O O O O Hf O O O O O Hf O Hf Hf O Hf O O Hf Hf O O O O Hf O O Hf O O Hf Hf O Hf Hf O Hf Hf O O O Hf O O O O Hf O Hf O O Hf Hf O O O O O O O In In O In O O Lu In In O O O O Lu O O O In O", "tags": "10001001011011011111001100001111101001110010110010011001110010110010011122221221212122121122222112222121121211221221121211111121211221122211111111111111111111111111", "positions_angstrom": [[8.871, 9.614, 14.791], [0.858, 0.258, 6.629], [0.683, 7.931, 6.281], [0.767, 7.976, 7.911], [3.785, 1.29, 12.793], [5.648, 7.048, 6.535], [1.409, 3.101, 6.694], [4.118, 3.848, 11.959], [6.904, 7.275, 5.483], [9.94, 9.468, 11.788], [0.378, 8.226, 12.336], [8.52, 2.298, 8.156], [3.544, 1.015, 9.302], [3.158, 10.173, 17.695], [2.857, 6.079, 8.0], [1.139, 5.849, 13.101], [3.046, 2.66, 12.3], [4.115, 0.432, 14.174], [4.67, 8.44, 11.531], [2.222, 8.284, 9.68], [10.346, 3.455, 6.436], [1.143, 9.414, 5.747], [10.418, 9.619, 10.184], [9.631, 5.554, 10.023], [4.306, 6.373, 5.879], [8.108, 4.556, 6.935], [7.948, 8.412, 7.568], [8.141, 2.042, 5.683], [6.203, 9.528, 9.501], [8.121, 2.977, 9.589], [2.133, 3.227, 13.528], [3.881, 3.682, 9.392], [4.042, 4.764, 10.594], [8.178, 8.204, 5.947], [6.938, 6.724, 16.527], [1.36, 10.481, 8.151], [1.685, 6.778, 5.753], [2.911, 9.808, 14.437], [4.103, 1.482, 15.42], [9.328, 6.828, 14.045], [8.206, 0.493, 6.237], [6.148, 6.028, 7.683], [0.972, 4.383, 13.814], [6.993, 0.261, 7.331], [4.42, 4.611, 15.053], [10.315, 6.76, 12.756], [1.627, 2.932, 8.281], [8.802, 3.104, 6.76], [0.562, 5.993, 9.424], [5.395, 8.51, 7.265], [6.852, 3.969, 9.186], [9.404, 3.932, 10.058], [2.79, 5.804, 10.574], [9.749, 0.4, 6.751], [2.838, 5.842, 6.406], [2.783, 2.442, 9.404], [5.251, 6.98, 11.861], [5.274, 5.817, 10.698], [6.639, 9.308, 8.0], [1.596, 1.596, 6.061], [9.738, 0.386, 14.371], [2.412, 4.269, 6.121], [4.308, 6.507, 13.17], [7.815, 2.066, 10.86], [9.667, 7.594, 5.757], [8.064, 9.692, 5.242], [2.073, 6.586, 9.355], [0.899, 9.18, 9.002], [7.376, 5.182, 8.252], [8.436, 6.1, 9.072], [10.04, 3.861, 13.417], [2.156, 2.461, 10.946], [4.41, 6.504, 21.947], [4.08, 8.253, 23.758], [2.932, 10.004, 23.332], [6.889, 4.754, 23.711], [7.955, 5.121, 18.972], [9.334, 8.257, 23.755], [6.932, 10.007, 21.752], [9.0, 1.74, 16.703], [0.268, 1.254, 22.225], [0.586, 0.473, 15.298], [5.525, 4.753, 22.233], [5.65, 4.827, 20.157], [2.935, 3.003, 23.329], [1.637, 4.759, 23.708], [0.66, 10.079, 18.027], [6.938, 6.498, 21.75], [0.154, 6.34, 18.21], [1.665, 6.447, 19.656], [4.408, 3.004, 21.939], [4.406, 10.007, 21.947], [9.659, 6.507, 21.942], [1.636, 1.254, 23.698], [9.333, 4.759, 23.758], [1.999, 10.194, 19.649], [2.882, 4.98, 19.323], [8.188, 6.504, 23.335], [5.523, 1.256, 22.237], [9.331, 1.25, 23.753], [8.186, 3.005, 23.34], [5.576, 8.289, 20.04], [1.682, 3.008, 21.746], [2.214, 3.069, 19.529], [4.36, 8.436, 18.035], [6.938, 3.004, 21.754], [0.405, 8.3, 20.03], [9.658, 3.008, 21.95], [0.569, 1.138, 20.12], [6.93, 9.865, 19.608], [9.652, 10.004, 21.937], [6.892, 8.254, 23.704], [9.915, 1.304, 18.317], [1.682, 10.001, 21.745], [1.687, 6.504, 21.745], [9.73, 8.386, 18.333], [9.766, 4.411, 18.538], [4.077, 1.258, 23.758], [1.73, 9.608, 16.216], [2.935, 6.503, 23.333], [9.309, 4.414, 16.544], [5.943, 5.305, 14.184], [6.726, 6.475, 19.683], [3.149, 1.277, 19.82], [0.474, 4.722, 20.172], [8.686, 1.67, 14.301], [0.273, 4.758, 22.231], [3.386, 7.975, 16.347], [1.639, 8.256, 23.702], [1.274, 4.675, 15.403], [8.395, 7.32, 16.881], [8.186, 10.003, 23.334], [6.889, 1.258, 23.713], [7.879, 3.095, 15.866], [6.668, 6.792, 12.638], [4.079, 4.75, 23.752], [0.272, 8.258, 22.227], [5.521, 8.255, 22.233], [8.667, 10.211, 18.671], [0.452, 8.139, 16.435], [8.126, 7.975, 19.541], [5.761, 9.908, 17.904], [0.753, 2.955, 18.143], [5.404, 9.906, 14.047], [6.038, 1.168, 19.982], [4.283, 9.773, 10.045], [10.15, 6.269, 15.899], [6.445, 2.616, 17.26], [3.011, 3.481, 15.883], [3.411, 2.836, 17.766], [2.889, 8.136, 19.348], [7.462, 8.65, 13.669], [4.768, 1.274, 17.542], [4.189, 8.102, 14.457], [6.966, 5.194, 15.988], [8.84, 2.712, 19.269], [8.4, 9.11, 11.893], [6.213, 7.374, 15.189], [6.778, 3.138, 19.442], [10.254, 0.276, 12.747], [9.493, 6.118, 11.512], [7.084, 3.685, 13.888], [8.53, 2.797, 12.596], [5.885, 6.936, 17.774]]}, "structure_after_r2SCAN": {"cell_angstrom": [10.5, 10.5, 29.0], "elements": "O Si Si O O Si Si O O Si O O O O O O Si Si O O O O O Si O O O O O Si O O Si Si Si O O O O O Si O Si O O Si O Si O O O O O O Si Si Si O Si O Si O O O O O Si Si Si O O O O O Hf O O O O O Hf O Hf O Hf O O O O Hf O O O O O Hf O Hf Hf O Hf O O Hf Hf O O O O Hf O O Hf O O Hf Hf O Hf Hf O Hf Hf O O O Hf O O O O Hf O Hf O O Hf Hf O O O O O O O In In O In O O Lu In In O O O O Lu O O O In O", "tags": "10001001011011011111001100001111101001110010110010011001110010110010011122221221212122121122222112222121121211221221121211111121211221122211111111111111111111111111", "positions_angstrom": [[8.738, 9.624, 14.684], [0.858, 0.258, 6.629], [0.683, 7.931, 6.281], [0.767, 7.976, 7.911], [3.757, 1.286, 12.724], [5.648, 7.048, 6.535], [1.409, 3.101, 6.694], [4.181, 3.838, 11.878], [6.904, 7.275, 5.483], [9.859, 9.466, 11.738], [0.285, 8.237, 12.323], [8.52, 2.298, 8.156], [3.557, 1.025, 9.238], [3.003, 10.084, 17.599], [2.857, 6.079, 8.0], [1.093, 5.88, 13.065], [3.072, 2.683, 12.242], [4.024, 0.406, 14.105], [4.615, 8.463, 11.484], [2.204, 8.272, 9.684], [10.346, 3.455, 6.436], [1.143, 9.414, 5.747], [10.396, 9.612, 10.158], [9.618, 5.546, 10.006], [4.306, 6.373, 5.879], [8.108, 4.556, 6.935], [7.948, 8.412, 7.568], [8.141, 2.042, 5.683], [6.201, 9.529, 9.499], [8.105, 2.962, 9.577], [2.153, 3.272, 13.443], [3.902, 3.686, 9.315], [4.049, 4.763, 10.516], [8.178, 8.204, 5.947], [6.778, 6.671, 16.399], [1.36, 10.481, 8.151], [1.685, 6.778, 5.753], [2.813, 9.792, 14.342], [4.007, 1.445, 15.353], [9.23, 6.788, 13.988], [8.206, 0.493, 6.237], [6.148, 6.028, 7.683], [0.964, 4.392, 13.739], [6.993, 0.261, 7.331], [4.33, 4.562, 14.907], [10.246, 6.76, 12.731], [1.627, 2.932, 8.281], [8.802, 3.104, 6.76], [0.55, 5.97, 9.402], [5.395, 8.51, 7.265], [6.852, 3.969, 9.186], [9.378, 3.925, 10.069], [2.758, 5.756, 10.554], [9.749, 0.4, 6.751], [2.838, 5.842, 6.406], [2.804, 2.454, 9.362], [5.202, 6.991, 11.753], [5.24, 5.863, 10.556], [6.639, 9.308, 8.0], [1.596, 1.596, 6.061], [9.633, 0.382, 14.285], [2.412, 4.269, 6.121], [4.238, 6.472, 13.021], [7.79, 2.021, 10.816], [9.667, 7.594, 5.757], [8.064, 9.692, 5.242], [2.054, 6.574, 9.35], [0.899, 9.18, 9.002], [7.376, 5.182, 8.252], [8.441, 6.098, 9.046], [10.061, 3.83, 13.297], [2.182, 2.491, 10.893], [4.183, 6.396, 21.809], [3.853, 8.145, 23.62], [2.704, 9.895, 23.194], [6.662, 4.646, 23.573], [7.765, 5.03, 18.818], [9.106, 8.148, 23.617], [6.704, 9.899, 21.614], [8.784, 1.635, 16.583], [0.041, 1.146, 22.087], [0.477, 0.445, 15.214], [5.297, 4.645, 22.095], [5.449, 4.729, 20.018], [2.707, 2.895, 23.191], [1.41, 4.651, 23.57], [0.485, 9.987, 17.893], [6.71, 6.39, 21.612], [-0.028, 6.242, 18.078], [1.466, 6.347, 19.523], [4.18, 2.896, 21.8], [4.179, 9.898, 21.809], [9.432, 6.399, 21.804], [1.408, 1.146, 23.56], [9.105, 4.651, 23.62], [1.797, 10.091, 19.534], [2.67, 4.878, 19.2], [7.96, 6.396, 23.197], [5.296, 1.148, 22.098], [9.103, 1.141, 23.615], [7.959, 2.897, 23.202], [5.362, 8.18, 19.897], [1.455, 2.9, 21.607], [2.001, 2.966, 19.418], [4.175, 8.332, 17.92], [6.711, 2.896, 21.615], [0.189, 8.197, 19.904], [9.431, 2.9, 21.811], [0.354, 1.031, 19.988], [6.741, 9.75, 19.47], [9.425, 9.896, 21.799], [6.664, 8.145, 23.565], [9.733, 1.198, 18.172], [1.455, 9.893, 21.606], [1.46, 6.395, 21.607], [9.532, 8.302, 18.211], [9.578, 4.299, 18.407], [3.85, 1.15, 23.619], [1.583, 9.53, 16.107], [2.707, 6.395, 23.195], [9.164, 4.317, 16.409], [5.845, 5.264, 14.038], [6.525, 6.366, 19.54], [2.932, 1.174, 19.729], [0.261, 4.622, 20.036], [8.604, 1.678, 14.202], [0.046, 4.65, 22.092], [3.224, 7.893, 16.21], [1.412, 8.148, 23.564], [1.214, 4.654, 15.338], [8.23, 7.264, 16.763], [7.959, 9.895, 23.196], [6.661, 1.15, 23.574], [7.715, 3.025, 15.746], [6.612, 6.792, 12.526], [3.852, 4.641, 23.614], [0.045, 8.149, 22.089], [5.293, 8.147, 22.095], [8.476, 10.113, 18.544], [0.314, 8.065, 16.304], [7.92, 7.882, 19.416], [5.602, 9.775, 17.761], [0.566, 2.843, 18.006], [5.306, 9.884, 13.967], [5.826, 1.061, 19.813], [4.274, 9.803, 10.011], [10.029, 6.174, 15.819], [6.267, 2.558, 17.137], [2.961, 3.464, 15.834], [3.249, 2.733, 17.7], [2.672, 8.033, 19.209], [7.321, 8.672, 13.565], [4.617, 1.178, 17.481], [4.06, 8.047, 14.335], [6.832, 5.148, 15.851], [8.662, 2.61, 19.141], [8.317, 9.117, 11.803], [6.068, 7.343, 15.068], [6.607, 3.045, 19.317], [10.163, 0.284, 12.674], [9.45, 6.124, 11.476], [7.006, 3.664, 13.749], [8.514, 2.821, 12.513], [5.701, 6.841, 17.629]]}, "run_times": ["melt and quench of 2 cells with the learned potential PET-MAD, 64 runs (164 atoms): 2,206 to 5,253 s each on 4 vCPUs (AMD EPYC, Intel Xeon).", "r²SCAN relaxation, 128 runs (164 atoms): 121 to 874 s each on 16 vCPUs (AMD EPYC, Intel Xeon).", "HSE06 single point, 4 runs (164 atoms): 380 to 559 s each on 16 vCPUs (AMD EPYC)."]}